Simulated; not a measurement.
{"formula": "C13H9NO5", "space_group": "P-1", "property": "relaxed structure and formation energy", "method": {"name": "r²SCAN+rVV10", "program": "dft", "known_error": "On molecular and organic crystals with hydrogen in our tests, none with a Hubbard U, it put 14 formation energies 0.1 eV per atom below their measured enthalpies, and made volumes 5% too small, on average. Its competing phases and elements may have used any of our builds. Put on one zero, their energies agreed within 0.13 meV per atom in nine of ten, but about one magnetic run in fifty ended in another state."}, "notes": ["The hull is built from a list of measured and predicted phases of these elements, in the same method. Most of those were relaxed by a learned potential and then loosely by DFT, which in a few left the potential's cell as it was.", "The formation energy leaves out zero-point energy, which matters with so much hydrogen.", "The cohesive energy is relative to free atoms, and not to free molecules.", "An organic compound can lie far above the hull and still keep, since its bonds change only over high barriers.", "The groups are judged by their atoms' distances, and leave out bonds to metals.", "A label such as C1 counts that element's sites, in the structure's order.", "The formation energy is relative to graphite, H₂ molecules, O₂ molecules and N₂ molecules.", "Our list of phases has no other structure of this formula, so none was compared.", "In a crystal of molecules, the gap in r²SCAN+rVV10 was typically 35 to 45% narrower than by G₀W₀ in our tests."], "values": {"formation_energy_eV_per_atom": -0.303, "energy_above_hull_meV_per_atom": 271, "cohesive_energy_eV_per_atom": 5.31, "band_gap_eV": 2.75, "gap_is_direct": false, "least_direct_gap_eV": 2.81, "density_g_per_cm3": 1.59, "volume_Å3_per_atom": 9.69, "magnetic_order": "none", "covalent_groups_of_non_metals_per_formula_unit": {"C13H9NO5": 1}, "dimensions_of_bonding": 0, "is_polar": false, "nearest_neighbours_Å": {"C–H": 1.08, "C–O": 1.2, "C–C": 1.35, "C–N": 1.36}, "neighbours": {"C1, C2, C5 and C8": "1 H at 1.08 Å and 2 C at 1.38 to 1.40 Å (C–C–C 117 to 121°)", "C3, C6 and C9": "3 C at 1.35 to 1.49 Å", "C4 and C11": "1 O at 1.20 to 1.21 Å, 1 N at 1.42 to 1.44 Å and 1 C at 1.47 Å", "C7": "2 O at 1.21 and 1.33 Å (124° apart) and 1 C at 1.49 Å", "C10": "1 H at 1.09 Å, 1 C at 1.35 Å and 1 N at 1.36 Å (C–C–N 130°)", "C12": "1 H at 1.11 Å, 1 O at 1.22 Å and 1 C at 1.46 Å (O–C–C 125°)", "C13": "3 H at 1.09 Å and 1 O at 1.44 Å", "H1, H2, H3, H4, H5, H6, H7, H8 and H9": "1 C at 1.08 to 1.11 Å", "O1, O2, O3 and O4": "1 C at 1.20 to 1.22 Å", "O5": "2 C at 1.33 and 1.44 Å (115° apart)", "N": "3 C (1 at 1.36, 1 at 1.42 and 1 at 1.44 Å)"}, "lowest_mixture_of_other_formulas": [{"formula": "C", "share_of_atoms": 0.429}, {"formula": "NH4HCO3", "space_group": "Pccn", "share_of_atoms": 0.357, "formation_energy_eV_per_atom": -0.965, "structure_is_from": "the Materials Project"}, {"formula": "H2O", "space_group": "R-3", "share_of_atoms": 0.214, "formation_energy_eV_per_atom": -1.067, "structure_is_from": "the Materials Project"}], "energy_above_that_mixture_meV_per_atom": 271}, "structure": {"cell": {"a": 7.291, "b": 7.618, "c": 10.062, "alpha": 77.92, "beta": 86.71, "gamma": 83.73}, "sites": [["C", "2i", 0.0962, 0.373, 0.2618], ["C", "2i", 0.1087, 0.2588, 0.3896], ["C", "2i", 0.1682, 0.5372, 0.246], ["C", "2i", 0.1742, 0.6827, 0.1247], ["C", "2i", 0.1901, 0.3088, 0.4967], ["C", "2i", 0.2473, 0.5884, 0.3531], ["C", "2i", 0.2354, 0.9724, 0.8473], ["C", "2i", 0.2601, 0.4756, 0.48], ["C", "2i", 0.2587, 0.0653, 0.9606], ["C", "2i", 0.2725, 0.9934, 0.0948], ["C", "2i", 0.3016, 0.772, 0.306], ["C", "2i", 0.2826, 0.2571, 0.9207], ["C", "2i", 0.3792, 0.7742, 0.7146], ["H", "2i", 0.0317, 0.3363, 0.1786], ["H", "2i", 0.0537, 0.1292, 0.4052], ["H", "2i", 0.1969, 0.2185, 0.5951], ["H", "2i", 0.2991, 0.0814, 0.162], ["H", "2i", 0.2701, 0.6846, 0.7308], ["H", "2i", 0.2987, 0.3234, 1.0069], ["H", "2i", 0.3203, 0.5139, 0.5643], ["H", "2i", 0.3604, 0.8763, 0.6218], ["H", "2i", 0.513, 0.6969, 0.7113], ["O", "2i", 0.1161, 0.6922, 0.0132], ["O", "2i", 0.1059, 0.0087, 0.7727], ["O", "2i", 0.2905, 0.3408, 0.8036], ["O", "2i", 0.3643, 0.8711, 0.3666], ["O", "2i", 0.3824, 0.8585, 0.8302], ["N", "2i", 0.2616, 0.8206, 0.1641]], "relaxed_in": "r²SCAN+rVV10", "before_relaxation": {"source": "a measured one from the Crystallography Open Database", "space_group": "P-1", "cell": {"a": 7.578, "b": 7.829, "c": 10.151, "alpha": 77.18, "beta": 87.42, "gamma": 83.75}, "sites": [["C", "2i", 0.095, 0.3752, 0.2607], ["C", "2i", 0.1097, 0.2605, 0.3858], ["C", "2i", 0.1623, 0.5355, 0.2466], ["C", "2i", 0.1667, 0.6814, 0.1272], ["C", "2i", 0.188, 0.3058, 0.4932], ["C", "2i", 0.2378, 0.5817, 0.3542], ["C", "2i", 0.2402, 0.9665, 0.8505], ["C", "2i", 0.2529, 0.4676, 0.479], ["C", "2i", 0.2622, 0.0541, 0.9651], ["C", "2i", 0.2681, 0.9835, 0.0979], ["C", "2i", 0.2887, 0.7629, 0.3089], ["C", "2i", 0.2922, 0.2404, 0.925], ["C", "2i", 0.3812, 0.7713, 0.7232], ["H", "2i", 0.0403, 0.3446, 0.1868], ["H", "2i", 0.0651, 0.1476, 0.3988], ["H", "2i", 0.1971, 0.2233, 0.5787], ["H", "2i", 0.2883, 0.0641, 0.1531], ["H", "2i", 0.2914, 0.6914, 0.7349], ["H", "2i", 0.3002, 0.3031, 0.9954], ["H", "2i", 0.3063, 0.4992, 0.553], ["H", "2i", 0.3615, 0.8586, 0.641], ["H", "2i", 0.496, 0.7073, 0.7186], ["O", "2i", 0.1112, 0.6945, 0.0158], ["O", "2i", 0.1168, 0.0028, 0.776], ["O", "2i", 0.3077, 0.3205, 0.8095], ["O", "2i", 0.3485, 0.8563, 0.3709], ["O", "2i", 0.3817, 0.8554, 0.8368], ["N", "2i", 0.2499, 0.8138, 0.1683]]}}, "measured": ["Measured at an unlisted temperature: a = 7.578 Å, b = 7.829 Å, c = 10.151 Å, α = 77.18°, β = 87.42° and γ = 83.75° (Tietze et al., Tetrahedron Letters, 1985; COD 1100280). The relaxed volume is 7.0% smaller. In the measured cell, the relaxed fractional coordinates put every atom within 0.22 Å of its measured place."], "notes_on_the_results": {"notes": ["DFT reaches this structure both by itself and after a learned potential has taken the relaxation's first steps. No distortion of lower symmetry was looked for, except any that an order of spins or orbitals brings, so the crystal may be unstable against one.", "Its volume ends 7% smaller than in the measured structure from which it began. The calculation leaves out thermal and zero-point expansion.", "The strongest bonds, judged by their lengths, form separate C₁₃H₉O₅N groups, and the shortest contact between those is H–O at 2.26 Å. Between atoms other than H it is O–N at 2.94 Å.", "No moments survive from a start with parallel spins.", "The band gap is indirect, from the zone-boundary point k = (0, 0.5, 0) to the zone-boundary point k = (0.5, 0, 0.5). The least direct gap lies at the zone-boundary point k = (0.5, 0, 0.5). Here k is in the reciprocal axes of the conventional cell."]}, "run_times": {"relaxation_and_ground_state": ["The learned potential PET-MAD, first guess at the structure, which DFT may not use (56 atoms): 31 s on 4 vCPUs (Intel Xeon).", "r²SCAN+rVV10 single point, 2 runs (56 atoms, 18 k-points, spin-polarised): 12 to 14 s each on 16 vCPUs (AMD EPYC).", "r²SCAN+rVV10 relaxation, 4 runs (56 atoms): from 9 s (18 k-points, 2 steps) to 42 s (18 k-points, 16 steps) on 16 vCPUs (AMD EPYC), summing to 90 s.", "r²SCAN+rVV10 single point with band energies, 2 runs (56 atoms, 18 k-points): 13 s (bands at 45 k-points) and 21 s (bands at 82 k-points) on 16 vCPUs (AMD EPYC).", "Together these used 42 vCPU-minutes."]}}